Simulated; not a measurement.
{"property": "core-level binding energies and their shifts (XPS)", "surface": "bare monoclinic ZrO₂(-111)", "species": "Hacac (acetylacetone (enol)), after a reaction on the surface. It is split into C5H7O2 (bonded to the surface's Zr) and H (bonded to the surface's O). Within the adsorbate 1 O–H bond opened.", "structure_from": "r²SCAN+rVV10 in our DFT code relaxed it, after a search with a learned potential. That search was for the whole adsorbate and met this product on the way, so other products may lie lower, and the barrier to it wasn't calculated. In that functional it lies at -2.66 eV from the clean slab and the free adsorbate.", "series": ["Core levels of the products of the adsorption of the β-diketones on bare monoclinic ZrO₂(-111), changing the end groups", "Core levels of the products of the adsorption of Hacac on bare oxides, changing the oxide", "Core levels of the products of the adsorption of Hacac on monoclinic ZrO₂(-111), changing how the surface is ended"], "slab": "The slab was cut from the bulk crystal, with 3 trilayers, of which the lowest is held. Its back is bare and relaxed. Here its cell has 74 O, 36 Zr, 5 C and 8 H in all, on 1.33 nm², which makes 0.75 of the added species per nm².", "definition": "A binding energy is the energy that takes one electron out of that atom's core shell, with the other electrons relaxed and the nuclei held, as in the main line of an X-ray photoelectron spectrum (XPS). It counts from the clean face's vacuum level, with the substrate's own lines held where they are on the clean face, as spectra are aligned in practice. A measured spectrum counts from the sample's Fermi level, and so lies several eV lower, so it's the distances between the lines here, the substrate's included, that compare with one. A shift is this line less the other, so that a positive one is a higher binding energy. Its initial-state part is the change in the depth of the shell's Kohn–Sham level without a hole, and its final-state part is the rest, which is negative where the hole is better screened. Satellites, multiplets and vibrations are left out.", "method": "Plane-wave PAW DFT in VASP 6.6.1, in r²SCAN, HSE06 and PBEsol, all on that one structure, with a cutoff of 450 eV, real-space projectors, Gaussian smearing of 0.05 eV, the Γ point, and the Coulomb kernel cut off across the vacuum. The PAW files are O, Zr_sv, C and H. Each energy is the difference of two self-consistent total energies, with and without the hole (ΔSCF). The hole is spherical and has no spin, and the rest of the core is frozen. The runs have no spin. The electron leaves the slab. Our own classical correction turns the thin slab, with a hole in every cell, into a thick solid with one hole. It treats the hole as a charge in a layered dielectric (after Komsa and Pasquarello, Phys. Rev. Lett. 110, 095505, 2013), whose permittivity is the slab's own answer to a field in r²SCAN. With a hole the bands' fillings are held, with few or no empty bands, so VASP's warnings of too few bands and of their order are expected. The energy is minimised until a step gains under 3 meV, or for at most 16 steps (twice, if those still gain over 30), in PBEsol from the ground state's orbitals, and then in each other functional from the last one's. That aims at the state which grows out of the ground state, though where the hole pulls an empty level down, electrons can drift into it. Charges are Bader's, from critic2, and count the hole's own. They're only a rough guide to a shift, since a hole makes its atom's basin swell, and the border between two atoms of one element moves easily. So a species' gain of Bader electrons overstates what the hole draws from the slab, most of all where its atom is bonded to the surface. A bond here is a distance within about 0.4 Å of the sum of two covalent radii.", "scale": "The calculation gives only differences, so each functional is made to match one measured line of each element, which no shift depends on: O 1s at 539.9 eV in H2O gas (as given by Ozaki et al., 2016); C 1s at 290.84 eV in CH4 gas (as given by Wang and Chong, 2025); Zr 3d5/2 at 178.8 eV from the Fermi level in zirconium (as given by the X-Ray Data Booklet), with HSE06 made to match r²SCAN on ZrCl4 gas instead. ", "known_errors": "Our lab check was on OH, water and small molecules on oxides, half of them on TiO₂. r²SCAN missed 14 measured shifts between two lines of one element in one sample by 0.30 eV on average, or 11% of their mean size (HSE06 by 0.31 eV and PBEsol by 0.29 eV), and by 1.1 at most, and had the right sign in 14 of the 14 of 0.2 eV or more. It missed 4 distances between lines of unlike elements by 0.34 eV on average, or 0.16% (HSE06 by 0.26 eV and PBEsol by 0.53 eV), and by 0.5 at most. That met our own marks. It had no case like this one, with such a species on this sort of substrate, so these values' errors may be larger. A transition metal's own line in a compound is less sure: r²SCAN missed 6 measured shifts of Ti, Cr, Fe and Co between gases by 0.45 eV on average, or 18% (HSE06 by 0.30 eV). The scale of Zr is set in a metallic crystal, and carries over to other materials less well. On such scales r²SCAN's binding energies of gases were off from measurements by -0.1 to +0.1 eV for Sn, -1.2 to -0.3 eV for Ti, -1.1 to -0.3 eV for Cr, +0.3 to +0.4 eV for Fe and +0.2 to +0.9 eV for Co (at most 0.3%), and no other element was tested. A distance between such a line and another element's has that error too, and shifts between like compounds should be surer. On the molecules by which we chose the PAW files, r²SCAN's shifts differed on average from those of all-electron PySCF, whose whole core relaxes, by 0.03 eV for O (2%; 8 molecules; 0.05 eV in the final-state part alone), 0.05 eV for C (1%; 10 molecules; 0.03 eV in the final-state part alone) and 0.05 eV for Zr (2%; 4 molecules; 0.05 eV in the final-state part alone). In tests on a few insulators and semiconductors, a line moved by 0.03 eV on average and 0.16 at most with the holes twice as far apart, at the same coverage (21 holes, in PBEsol); by 0.03 eV on average and 0.10 at most with a thicker slab (9 holes, in PBEsol); by 0.01 eV on average and 0.08 at most with a finer k-mesh (15 holes, in PBEsol); by 0.03 eV on average and 0.13 at most with a cutoff of 600 eV and exact projectors (9 holes, in r²SCAN). Between our thin slabs of one compound, the distance of the substrate's own lines from each other varies by up to about 0.4 eV (0.7 in SrTiO₃). No shift of a surface species from a free molecule was checked against measurements, and such a one also has the error of the face's vacuum level. The lines are for this coverage, and include the field of the species in the other cells. In three PBEsol tests outside metals, a quarter of the coverage moved a line by 0.14 to 0.37 eV, or 14 to 27% of the species' change to the vacuum level. A line also depends on its structure: bonds 0.02 Å shorter moved one molecule's Hf 4f by 0.22 eV.", "substrate": {"about": "Its own lines are of a hole on one atom near the clean slab's middle, which is only 4 Å under its outermost atoms, moved by their initial-state shifts to the mean of that element's atoms there.", "binding_energy_eV": {"Zr 3d5/2": {"r²SCAN": 186.73, "HSE06": 186.76, "PBEsol": 186.43}, "O 1s": {"r²SCAN": 535.15, "HSE06": 535.18, "PBEsol": 535.34}}, "standard_deviation_of_those_atoms'_levels_in_r²SCAN_eV": {"Zr": 0.09, "O": 0.29}, "electronic_permittivity_in_the_slab's_middle_in_r²SCAN": 4.9, "change_of_the_vacuum_level_from_the_clean_face's_in_r²SCAN_eV": -0.69}, "lines": [{"line": "O 1s", "atom": "O1", "which_is": "O in C5H7O2, bonded to C, and to Zr of the surface", "atoms_like_it_with_itself": 2, "bond_lengths_ang": {"C": [1.28], "surface Zr": [2.14]}, "height_over_the_clean_face's_outermost_heavy_atom_ang": 1.0, "binding_energy_eV": {"r²SCAN": 536.57, "HSE06": 536.53, "PBEsol": 536.66}, "shifts": [{"from": "the substrate's own line", "eV": {"r²SCAN": 1.42, "HSE06": 1.35, "PBEsol": 1.32}, "initial-state_part_in_r²SCAN_eV": 0.54, "final-state_part_in_r²SCAN_eV": 0.88}, {"from": "free Hacac's O bonded to C", "eV": {"r²SCAN": -0.64, "HSE06": -0.66, "PBEsol": -0.67}, "initial-state_part_in_r²SCAN_eV": 0.77, "final-state_part_in_r²SCAN_eV": -1.41}], "in_r²SCAN": {"bader_charge_without_and_with_the_hole_e": [-1.25, -0.75], "species'_gain_of_bader_electrons_with_the_hole": 0.2, "range_of_the_like_atoms'_initial-state_shifts_from_this_one_eV": [0.0, 0.11], "correction_for_the_hole's_images_already_included_eV": 2.55}}, {"line": "C 1s", "atom": "C2", "which_is": "C in C5H7O2, bonded to O and 2 C", "atoms_like_it_with_itself": 2, "bond_lengths_ang": {"O": [1.28], "C": [1.4, 1.5]}, "height_over_the_clean_face's_outermost_heavy_atom_ang": 2.0, "binding_energy_eV": {"r²SCAN": 292.15, "HSE06": 292.35, "PBEsol": 292.1}, "shifts": [{"from": "free Hacac's C bonded to O and 2 C (the mean of 2 such atoms, at 292.87 eV in r²SCAN)", "eV": {"r²SCAN": -0.72, "HSE06": -0.7, "PBEsol": -0.75}, "initial-state_part_in_r²SCAN_eV": 0.7, "final-state_part_in_r²SCAN_eV": -1.42}], "in_r²SCAN": {"bader_charge_without_and_with_the_hole_e": [0.71, -0.36], "species'_gain_of_bader_electrons_with_the_hole": 0.2, "range_of_the_like_atoms'_initial-state_shifts_from_this_one_eV": [0.0, 0.08], "correction_for_the_hole's_images_already_included_eV": 2.64}}, {"line": "C 1s", "atom": "C3", "which_is": "C in C5H7O2, bonded to 3 H and C", "atoms_like_it_with_itself": 2, "bond_lengths_ang": {"H": [1.09, 1.09, 1.1], "C": [1.5]}, "height_over_the_clean_face's_outermost_heavy_atom_ang": 2.3, "binding_energy_eV": {"r²SCAN": 290.13, "HSE06": 290.18, "PBEsol": 290.1}, "shifts": [{"from": "free Hacac's C bonded to 3 H and C (the mean of 2 such atoms, at 291.05 eV in r²SCAN, which lie from 290.88 to 291.21)", "eV": {"r²SCAN": -0.92, "HSE06": -0.91, "PBEsol": -0.94}, "initial-state_part_in_r²SCAN_eV": 0.29, "final-state_part_in_r²SCAN_eV": -1.21}], "in_r²SCAN": {"bader_charge_without_and_with_the_hole_e": [-0.04, -1.14], "species'_gain_of_bader_electrons_with_the_hole": 0.13, "correction_for_the_hole's_images_already_included_eV": 2.71}}, {"line": "C 1s", "atom": "C4", "which_is": "C in C5H7O2, bonded to H and 2 C", "atoms_like_it_with_itself": 1, "bond_lengths_ang": {"H": [1.08], "C": [1.4, 1.4]}, "height_over_the_clean_face's_outermost_heavy_atom_ang": 2.4, "binding_energy_eV": {"r²SCAN": 289.38, "HSE06": 289.39, "PBEsol": 289.46}, "shifts": [{"from": "free Hacac's C bonded to H and 2 C", "eV": {"r²SCAN": -0.76, "HSE06": -0.77, "PBEsol": -0.78}, "initial-state_part_in_r²SCAN_eV": 0.55, "final-state_part_in_r²SCAN_eV": -1.31}], "in_r²SCAN": {"bader_charge_without_and_with_the_hole_e": [0.14, -1.25], "species'_gain_of_bader_electrons_with_the_hole": 0.17, "correction_for_the_hole's_images_already_included_eV": 2.67}}, {"line": "Zr 3d5/2", "atom": "Zr5", "which_is": "surface Zr bonded to 6 O, and to O of the species", "atoms_like_it_with_itself": 2, "bond_lengths_ang": {"O": [2.08, 2.13, 2.15, 2.18, 2.21, 2.27], "species O": [2.12]}, "height_over_the_clean_face's_outermost_heavy_atom_ang": -1.3, "binding_energy_eV": {"r²SCAN": 186.82, "HSE06": 186.87, "PBEsol": 186.49}, "shifts": [{"from": "the substrate's own line", "eV": {"r²SCAN": 0.09, "HSE06": 0.11, "PBEsol": 0.07}, "initial-state_part_in_r²SCAN_eV": 0.04, "final-state_part_in_r²SCAN_eV": 0.05}], "in_r²SCAN": {"bader_charge_without_and_with_the_hole_e": [2.67, 2.71], "range_of_the_like_atoms'_initial-state_shifts_from_this_one_eV": [0.0, 0.08], "correction_for_the_hole's_images_already_included_eV": 2.26}}, {"line": "O 1s", "atom": "O6", "which_is": "surface O bonded to H and 2 Zr", "atoms_like_it_with_itself": 1, "bond_lengths_ang": {"H": [0.97], "Zr": [2.18, 2.22]}, "height_over_the_clean_face's_outermost_heavy_atom_ang": 0.1, "binding_energy_eV": {"r²SCAN": 536.64, "HSE06": 536.66, "PBEsol": 536.67}, "shifts": [{"from": "the substrate's own line", "eV": {"r²SCAN": 1.49, "HSE06": 1.48, "PBEsol": 1.33}, "initial-state_part_in_r²SCAN_eV": 0.35, "final-state_part_in_r²SCAN_eV": 1.14}], "in_r²SCAN": {"bader_charge_without_and_with_the_hole_e": [-1.32, -0.81], "correction_for_the_hole's_images_already_included_eV": 2.32}}], "agreement_of_the_functionals": {"shifts_whose_sign_they_agree_on": 6, "shifts_whose_sign_they_disagree_on": 0, "other_shifts_within_0.1_eV_of_zero_in_one_or_more": 1, "their_mean_span": "0.06 eV, or 7% of the shifts' mean size"}, "clean_face's_top_atoms'_binding_energies_in_r²SCAN_eV": ["O bonded to 2 Zr, 0.0 Å deep: 534.21", "Zr bonded to 6 O, 1.4 Å deep: 186.75", "O bonded to 3 Zr, 0.4 Å deep: 534.88", "Zr bonded to 7 O, 1.4 Å deep: 186.50", "O bonded to 4 Zr, 2.1 Å deep: 535.05", "O bonded to 3 Zr, 0.9 Å deep: 534.73", "O bonded to 3 Zr, 2.5 Å deep: 534.99"], "structure": {"about": "In Å, with z along the outward normal. The atoms with lines are numbered, and the rest of the species and the slab's nearest atoms follow.", "cell_ang": [[11.97, 0.0, 0.0], [-4.981, 11.115, 0.0], [0.0, 0.0, 23.0]], "atoms": ["O1 0.00 0.00 0.00", "C2 -0.14 -0.80 0.99", "C3 2.96 -3.03 1.28", "C4 0.83 -1.72 1.39", "Zr5 2.74 -1.35 -2.33", "O6 1.67 2.86 -0.93", "C 2.06 -1.94 0.77", "O 2.49 -1.28 -0.23", "C -1.44 -0.70 1.72", "H 3.99 -2.69 1.26", "H 2.86 -3.88 0.59", "H 2.68 -3.37 2.28", "H 0.59 -2.34 2.24", "H -2.25 -0.93 1.02", "H -1.49 -1.37 2.58", "H -1.59 0.33 2.04", "H 1.35 2.10 -0.42", "O 0.74 -1.92 -2.23", "O 3.16 -3.34 -2.96", "Zr -0.42 -0.14 -2.09", "O 3.97 0.21 -3.15", "O 1.58 0.50 -2.33", "Zr 0.09 3.89 -2.02", "O 4.80 -1.81 -1.69", "Zr 2.90 2.05 -2.60", "O 2.38 -1.44 -4.56", "O 1.07 -4.40 -1.04", "O 1.16 3.13 -3.52", "O -1.65 -1.75 -1.47", "O 1.52 5.47 -1.89", "O 4.02 -5.37 -1.50", "O -1.05 2.14 -1.56", "O 7.42 -0.77 -1.03", "O 4.68 2.02 -1.50", "O 3.84 4.01 -2.99", "Zr 3.50 -3.27 -5.07", "Zr 2.13 -5.26 -2.49", "Zr 3.68 0.14 -5.33", "Zr 5.89 0.10 -1.93", "Zr 5.25 -3.81 -2.20"]}, "run_times": ["the ground state of a slab in VASP, in PBEsol and then r²SCAN and then HSE06, with its answer to a field (123 atoms): 3,223 s on 16 vCPUs (AMD EPYC).", "a core hole of a slab in VASP, in PBEsol and then r²SCAN and then HSE06, 6 runs (123 atoms): 1,546 to 2,297 s each on 16 vCPUs (AMD EPYC)."]}